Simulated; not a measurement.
{"formula": "Ca8Ir2Sn", "space_group": "C2", "property": "orbital make-up of the electronic states", "method": {"name": "r²SCAN, with Löwdin's projections of the states", "program": "our DFT code", "known_error": "In our tests on 61 crystals, our DFT code and VASP agreed within 0.05 eV on a centre and 1 point on a share nine times in ten, but another choice of orbitals often changes a share by 10 to 60% of itself, and typically moves a centre by 0.1 eV, or by 0.3 for an early metal's d and 0.7 for a metal's p."}, "notes": ["Our DFT code projects the states on free atoms' orbitals, made orthogonal by Löwdin's method, and our own script averages over energy, so counts and shares are approximate.", "A shell's centre is the mean energy of the middle 80% of its filled states, over all its element's atoms, and its marks are the means around their 10% and 90% points. Its count includes its share of the bonds, so a formally empty shell has one too.", "Energies are from the Fermi level, and states are counted down to −12 eV, or −17 for Sn 5s and Sn 5p. A shell may have gaps between its marks, so its centre is a mean and needn't be a level. Weight in a distant band can pull a mark far out, and the centre too.", "Densities of states are of both spins, and are converged to about 5%, except beside narrow peaks and in dips. Those at the Fermi level are averaged over about 0.1 eV, so beside a steep edge they take in its tail.", "The rest of the states lies in shells that aren't named, such as most elements' outer s, or in no orbital, as between the atoms. Most metals' empty p shells aren't projected on, so their neighbours' counts and shares take in part of that weight.", "The empty d shell of Ca is projected on for the shares, and not for the counts.", "The d shell of Ca is wide enough to take in part of the neighbours' states, so its weight at the Fermi level can be too high.", "These states are calculated without spin–orbit coupling, which would split Ir 5d and Sn 5p."], "structure": {"cell": {"a": 9.221, "b": 13.581, "c": 6.721, "beta": 124.71}, "sites": [["Ca", "4c", 0.1057, 0, 0.3084], ["Ca", "4c", 0.1534, 0.3689, 0.8996], ["Ca", "4c", 0.2045, 0.642, 0.0151], ["Ca", "4c", 0.2104, 0.7482, 0.5155], ["Ir", "2a", 0, 0.1948, 0], ["Ir", "2a", 0, 0.8169, 0], ["Sn", "2b", 0, 0.5438, 0.5]], "relaxed_in": "r²SCAN", "starting_structure": "a calculated one from the Alexandria database"}, "values": {"filled_shells": {"Ir 5d": {"electrons_per_atom": 8.9, "centre_eV": -1.86, "lower_mark_eV": -2.2, "upper_mark_eV": -1.5}, "Sn 5s": {"electrons_per_atom": 1.8, "centre_eV": -7.15, "lower_mark_eV": -7.3, "upper_mark_eV": -3.9}, "Sn 5p": {"electrons_per_atom": 4.2, "centre_eV": -1.66, "lower_mark_eV": -2.6, "upper_mark_eV": -0.4}}, "states_at_the_fermi_level_per_eV_per_atom": 0.53, "mean_states_per_eV_per_atom_in_ranges_from_the_fermi_level": {"−1.5 to 0 eV": 0.52, "−0.3 to 0 eV": 0.65, "0 to 0.3 eV": 0.45, "0 to 1.5 eV": 0.74}, "shares_at_the_fermi_level_percent": {"Ca 3d": 47, "Sn 5p": 11, "Ir 5d": 6, "the rest": 35}, "states_at_the_fermi_level_per_eV_per_atom_of_its_element": {"Ca 3d": 0.34, "Ir 5d": 0.18, "Sn 5s": 0.017, "Sn 5p": 0.66}}, "ground_state": {"method": "r²SCAN", "program": "our DFT code", "energy_above_hull_meV_per_atom": 89, "magnetic_order": "none"}, "notes_on_the_results": {"notes": ["Within 1.5 eV of the Fermi level the density of states, per eV and atom and averaged over about 0.1 eV, is highest (1.39) at the lower end of that range. Within 1.5 eV of the Fermi level it is lowest (0.22) at −1.10 eV."]}, "run_times": {"this_property": ["Our DFT code, r²SCAN single point with density of states, 2 runs (11 atoms, 6×6×6 k-mesh, 11×11×11 k-mesh for the density of states): 88 to 91 s each on 16 vCPUs (AMD EPYC).", "Of these, the runs added for the analysis of the shells (methods run: r²SCAN) used 23 vCPU-minutes.", "Of these, the runs added for the analysis of the Fermi level (methods run: r²SCAN) used 24 vCPU-minutes.", "A calculation may also rest on runs that weren't added for it."]}}